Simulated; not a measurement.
{"material": "Ag(001) on Sc-ended ScB₂(11−21) (aluminium diboride structure)", "family": "metal films on borides", "design": {"metal": "Ag(001)", "substrate": "ScB2(11-21):Sc"}, "interface": "Ag(001) on Sc-ended ScB₂(11−21) (aluminium diboride structure)", "metal_structure": "fcc", "model": "A clean film on a clean face, at 0 K. It is strained to a common cell with at least six of its atoms to a layer, and never to a smaller one or a multiple of that, even where the two lattices match, so it usually meets the face at many different sites. The work of adhesion is the work to part them, or twice the metal's surface energy if that is less. The contact angle follows from it by the Young–Dupré equation.", "method": "r²SCAN+rVV10 with PAW at 450 eV, in the DFT code. The learned potential PET-MAD searched for the face's reconstruction and the film's placing, and DFT relaxed the lowest that it found, with the ceramic's lower half held and the film's outer layers rigid. There is no dipole correction. Each material's crystal and surface energy, and an insulator's band edges, were calculated once beforehand, and aren't among this design's timed runs.", "check_against_measurements": {"summary": "The work of adhesion was compared with published wetting, mostly read at second hand (Samsonov 1973, Passerone 2006 and 2007, and others). Nearly all is of liquid drops, whose works were divided by 0.78, the median ratio of the liquids' measured tensions to the calculated surface energies. On 18 pairs, changes were 1.21 J/m² off, against 1.36 for predicting none. All 18 were calculated to wet fully, though 13 were measured at over 90°, perhaps on oxidised faces. Each value is then twice the metal's surface energy, whatever the substrate. With one disputed pair, Cu on TiB₂, the method is no better than predicting no change. The height is unchecked. Those pairs are all on TiB₂, ZrB₂ and HfB₂, so the other borides are unchecked, as are films of Sb, Bi and compounds.", "properties": {"work of adhesion": {"bar": "missed, with an error in a change of 1.21 J/m² where at most 0.45 was allowed, and 55% of signs right where 80% were needed", "least_change_taken_as_resolved": "1.3 J/m²"}}}, "known_limit": "The work to part is the strained film's, while the metal's surface energy is the unstrained one. The contact angle, the cap on the work of adhesion and any interface energy therefore mix the two, and may be biased where the strain changes the film's area by over 5%, as it does in this cell. The size of that bias wasn't calculated.", "warnings": ["This face's ending names its highest atoms, or an ionic crystal's highest cation, which needn't make up its whole outer plane."], "work_of_adhesion_J_per_m2": 1.78, "work_to_part_J_per_m2": 1.78, "work_to_part_before_sides_relax_J_per_m2": 2.22, "work_to_part_by_PET_MAD_J_per_m2": 1.35, "given_back_as_sides_relax_J_per_m2": {"film": 0.42, "ceramic": 0.02}, "contact_angle_degrees": 68, "metal_surface_energy_J_per_m2": 1.29, "ceramic_surface_energy_mean_of_both_faces_J_per_m2": 3.21, "first_layer_above_highest_ceramic_atom_angstrom": 1.91, "first_layer_to_nearest_ceramic_atom": {"Ag–B": {"least_angstrom": 2.39, "mean_angstrom": 3.04, "film_atoms": 8, "film_atoms_near_the_least": 4, "near_means_within_angstrom": 0.35}, "Ag–Sc": {"least_angstrom": 2.62, "mean_angstrom": 2.79, "film_atoms": 8, "film_atoms_near_the_least": 7, "near_means_within_angstrom": 0.35}}, "in_the_top_angstrom_of_a_cell_of_the_bare_face": "1 Sc and 2 B", "area_angstrom2": 62.8, "film_principal_strains": [0.0007, -0.0548], "angle_as_laid_between_film_shortest_in_plane_bond_and_face_shortest_repeat_degrees": 11.4, "k_mesh": [4, 3, 1], "crystals": ["ScB₂ is indexed in P6/mmm, with a = 3.139 Å, c = 3.518 Å, as DFT relaxed it. It started from the Crystallography Open Database's entry 1510831, which PET-MAD relaxed first."], "structure_relaxed_by_PET_MAD": {"cell_angstrom": [[6.294, 4.443, 0.0], [-7.85, 4.443, 0.0], [0.0, 0.0, 27.036]], "elements": ["B", "B", "B", "B", "B", "B", "Sc", "Sc", "Sc", "B", "B", "B", "B", "B", "B", "Sc", "Sc", "Sc", "B", "B", "B", "B", "B", "B", "Sc", "Sc", "Sc", "B", "B", "B", "B", "B", "B", "Sc", "Sc", "Sc", "B", "B", "B", "B", "B", "B", "Sc", "Sc", "Sc", "B", "B", "B", "B", "B", "B", "Sc", "Sc", "Sc", "Ag", "Ag", "Ag", "Ag", "Ag", "Ag", "Ag", "Ag", "Ag", "Ag", "Ag", "Ag", "Ag", "Ag", "Ag", "Ag", "Ag", "Ag", "Ag", "Ag", "Ag", "Ag", "Ag", "Ag", "Ag", "Ag", "Ag", "Ag", "Ag", "Ag", "Ag", "Ag"], "positions_angstrom": [[0.465, 4.597, 5.5], [-4.25, 4.597, 5.5], [5.18, 4.597, 5.5], [-1.785, 7.785, 5.5], [1.35, 3.343, 5.5], [-3.365, 3.343, 5.5], [-2.002, 5.244, 5.827], [1.134, 0.801, 5.827], [2.713, 5.244, 5.827], [-0.781, 7.199, 6.68], [2.354, 2.756, 6.68], [-2.361, 2.756, 6.68], [0.249, 5.739, 6.68], [-4.466, 5.739, 6.68], [-1.33, 1.297, 6.68], [-4.752, 3.302, 7.423], [4.678, 3.302, 7.423], [-0.037, 3.302, 7.423], [1.326, 5.36, 8.109], [-3.388, 5.36, 8.109], [-0.253, 0.918, 8.109], [-0.777, 8.341, 8.108], [2.359, 3.898, 8.108], [-2.356, 3.898, 8.108], [-1.045, 5.918, 8.812], [2.09, 1.475, 8.812], [3.67, 5.918, 8.812], [-6.026, 3.502, 9.554], [3.399, 3.5, 9.544], [-1.318, 3.5, 9.554], [1.305, 6.478, 9.555], [-3.414, 6.47, 9.551], [-0.279, 2.03, 9.548], [-3.669, 4.068, 10.254], [-2.079, 8.512, 10.208], [1.049, 4.074, 10.214], [-2.381, 6.083, 10.995], [0.753, 1.634, 10.99], [2.333, 6.095, 11.003], [-1.334, 4.602, 11.001], [-6.047, 4.602, 11.004], [3.374, 4.61, 10.983], [-0.027, 6.636, 11.761], [3.109, 2.2, 11.766], [-1.602, 2.194, 11.778], [-4.971, 4.2, 12.371], [4.494, 4.2, 12.249], [-0.221, 4.189, 12.313], [-3.98, 2.807, 12.373], [-2.396, 7.277, 12.29], [0.744, 2.821, 12.267], [-2.599, 4.824, 13.095], [0.505, 0.356, 13.068], [2.099, 4.798, 13.052], [-5.036, 8.184, 15.402], [-1.992, 10.551, 15.261], [-4.626, 11.18, 14.793], [-7.425, 11.59, 14.915], [-2.479, 7.444, 14.731], [-7.96, 8.81, 14.802], [-4.228, 13.773, 15.73], [1.113, 9.948, 14.727], [-3.889, 6.591, 17.418], [-0.75, 8.812, 17.007], [-3.458, 9.355, 17.35], [-6.223, 9.895, 17.164], [-8.854, 10.564, 17.379], [-0.353, 11.544, 17.35], [-3.061, 12.095, 17.422], [-5.966, 12.609, 17.376], [-5.051, 8.242, 19.498], [-1.904, 10.463, 19.498], [-4.654, 11.018, 19.498], [-7.403, 11.574, 19.498], [-2.302, 7.686, 19.498], [-7.801, 8.797, 19.498], [-4.256, 13.795, 19.498], [0.845, 9.908, 19.498], [-3.876, 6.576, 21.536], [-0.728, 8.797, 21.536], [-3.478, 9.352, 21.536], [-6.227, 9.908, 21.536], [-8.977, 10.463, 21.536], [-0.33, 11.574, 21.536], [-3.08, 12.129, 21.536], [-5.829, 12.684, 21.536]]}, "structure_relaxed_by_DFT": {"cell_angstrom": [[6.294, 4.443, 0.0], [-7.85, 4.443, 0.0], [0.0, 0.0, 27.036]], "elements": ["B", "B", "B", "B", "B", "B", "Sc", "Sc", "Sc", "B", "B", "B", "B", "B", "B", "Sc", "Sc", "Sc", "B", "B", "B", "B", "B", "B", "Sc", "Sc", "Sc", "B", "B", "B", "B", "B", "B", "Sc", "Sc", "Sc", "B", "B", "B", "B", "B", "B", "Sc", "Sc", "Sc", "B", "B", "B", "B", "B", "B", "Sc", "Sc", "Sc", "Ag", "Ag", "Ag", "Ag", "Ag", "Ag", "Ag", "Ag", "Ag", "Ag", "Ag", "Ag", "Ag", "Ag", "Ag", "Ag", "Ag", "Ag", "Ag", "Ag", "Ag", "Ag", "Ag", "Ag", "Ag", "Ag", "Ag", "Ag", "Ag", "Ag", "Ag", "Ag"], "positions_angstrom": [[0.465, 4.597, 5.5], [-4.25, 4.597, 5.5], [5.18, 4.597, 5.5], [-1.785, 7.785, 5.5], [1.35, 3.343, 5.5], [-3.365, 3.343, 5.5], [-2.002, 5.244, 5.827], [1.134, 0.801, 5.827], [2.713, 5.244, 5.827], [-0.781, 7.199, 6.68], [2.354, 2.756, 6.68], [-2.361, 2.756, 6.68], [0.249, 5.739, 6.68], [-4.466, 5.739, 6.68], [-1.33, 1.297, 6.68], [-4.752, 3.302, 7.423], [4.678, 3.302, 7.423], [-0.037, 3.302, 7.423], [1.326, 5.36, 8.109], [-3.388, 5.36, 8.109], [-0.253, 0.918, 8.109], [-0.777, 8.341, 8.108], [2.359, 3.898, 8.108], [-2.356, 3.898, 8.108], [-1.045, 5.918, 8.812], [2.09, 1.475, 8.812], [3.67, 5.918, 8.812], [-6.032, 3.499, 9.538], [3.395, 3.5, 9.53], [-1.319, 3.498, 9.539], [1.3, 6.472, 9.538], [-3.415, 6.468, 9.533], [-0.28, 2.025, 9.531], [-3.666, 4.067, 10.252], [-2.073, 8.516, 10.219], [1.056, 4.076, 10.226], [-2.368, 6.088, 10.991], [0.775, 1.647, 10.98], [2.35, 6.111, 10.995], [-1.319, 4.607, 10.996], [-6.021, 4.609, 10.99], [3.394, 4.619, 10.978], [-0.007, 6.645, 11.751], [3.13, 2.211, 11.752], [-1.582, 2.204, 11.764], [-4.95, 4.221, 12.351], [4.526, 4.221, 12.242], [-0.202, 4.209, 12.297], [-3.947, 2.814, 12.354], [-2.366, 7.28, 12.263], [0.776, 2.832, 12.256], [-2.586, 4.832, 13.078], [0.541, 0.376, 13.055], [2.133, 4.822, 13.048], [-5.086, 8.127, 15.369], [-2.048, 10.575, 15.201], [-4.679, 11.21, 14.778], [-7.484, 11.576, 14.844], [-2.54, 7.482, 14.634], [-7.956, 8.803, 14.728], [-4.21, 13.806, 15.696], [1.135, 9.908, 14.683], [-3.904, 6.585, 17.349], [-0.767, 8.823, 16.906], [-3.473, 9.342, 17.267], [-6.229, 9.893, 17.085], [-8.85, 10.58, 17.317], [-0.388, 11.54, 17.296], [-3.087, 12.093, 17.346], [-5.985, 12.607, 17.272], [-5.056, 8.239, 19.388], [-1.909, 10.46, 19.388], [-4.658, 11.016, 19.388], [-7.408, 11.571, 19.388], [-2.307, 7.684, 19.388], [-7.805, 8.794, 19.388], [-4.26, 13.792, 19.388], [0.841, 9.905, 19.388], [-3.88, 6.573, 21.425], [-0.733, 8.794, 21.425], [-3.482, 9.35, 21.425], [-6.232, 9.905, 21.425], [-8.981, 10.46, 21.425], [-0.335, 11.571, 21.425], [-3.085, 12.126, 21.425], [-5.834, 12.682, 21.425]]}, "run_times": ["search of a film's placings with PET-MAD (86 atoms): 58 s on 16 vCPUs (Intel Xeon).", "r²SCAN+rVV10 relaxation of a slab, 5 runs (32 to 86 atoms): 25 to 311 s each on 16 vCPUs (AMD EPYC, Intel Xeon)."]}